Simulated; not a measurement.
{"formula": "PdPtZn6", "space_group": "Fmmm", "property": "electric field gradients and quadrupole couplings", "method": {"name": "r²SCAN", "program": "our DFT code", "known_error": "These runs use's own PAW data, which differ from the ground state's."}, "notes": ["The gradients are for atoms at rest. Vzz is the tensor's principal value of largest size. A coupling is the size of eQVzz/h, for the isotope's tabulated quadrupole moment Q (Stone, IAEA, INDC(NDS)-0833, 2021). A site's number counts its element's sites in the structure's order.", "Spin–orbit coupling is left out, which can move the gradients at and beside Pt. In our tests it moved some heavy elements' by next to nothing, and Bi's in Bi₂Se₃ by over half.", "We haven't compared a gradient at Pt with measurement, so the known error doesn't cover it."], "caution": "Some of these results are doubtful; see the notes after them.", "structure": {"cell": {"a": 5.706, "b": 7.345, "c": 10.767}, "sites": [["Pd", "4a", 0, 0, 0], ["Pt", "4b", 0, 0, 0.5], ["Zn", "8i", 0, 0, 0.2512], ["Zn", "16j", 0.25, 0.25, 0.1231]], "relaxed_in": "r²SCAN", "starting_structure": "a calculated one from the Alexandria database"}, "values": {"sites": {"Pd": {"Vzz_1e21_V_per_m2": -5.39, "asymmetry": 0.22, "isotope": "105Pd", "quadrupole_coupling_size_MHz": 86.0, "highest_NQR_line_MHz": 25.6}, "Pt": {"Vzz_1e21_V_per_m2": -9.22, "asymmetry": 0.55, "Vzz_axis": "along a (towards a neighbouring Pd)"}, "Zn1": {"Vzz_1e21_V_per_m2": -4.44, "asymmetry": 0.24, "isotope": "67Zn", "quadrupole_coupling_size_MHz": 13.1, "highest_NQR_line_MHz": 3.88}, "Zn2": {"Vzz_1e21_V_per_m2": 2.15, "asymmetry": 0.08, "isotope": "67Zn", "quadrupole_coupling_size_MHz": 6.33, "highest_NQR_line_MHz": 1.9}}}, "ground_state": {"method": "r²SCAN", "program": "our DFT code", "energy_above_hull_meV_per_atom": 78, "magnetic_order": "none"}, "notes_on_the_results": {"notes": ["By Löwdin's projections in our DFT code, Pt's d orbitals hold 9.37 electrons, and dxy + dx²−y² − (dxz + dyz)/2 − dz² is +0.03, with z along the axis of Vzz. These counts move charge from anions to cations, so they compare only between sites with like neighbours, and to about 0.03 electron. A positive imbalance makes Vzz more positive, but uneven p orbitals, which aren't counted, often outweigh it.", "The gradient at Pd and Pt is what is left of large parts that cancel. In our repeats of gradients over 0.3 × 10²¹ V/m² that passed our other checks, our DFT code's and VASP's sizes differed by over a quarter at 3 of 36 sites of Pd.", "At Pd, Zn1 and Zn2, a coarser mesh of k-points may change the gradient by up to a quarter, or by 0.04 × 10²¹ V/m² where it is small.", "The remaining notes are on the crystal's structure and ground state.", "Another structure of this formula, one from Alexandria in space group P4/mmm, lies 46 meV per atom below the crystal."]}, "run_times": {"this_property": ["Our DFT code, r²SCAN single point with electric field gradients (8 atoms, 3,888 k-points): 71 s on 4 vCPUs (Intel Xeon).", "Our DFT code, r²SCAN single point with electric field gradients on a coarser k-mesh as a check (8 atoms, 1,620 k-points): 50 s on 4 vCPUs (Intel Xeon).", "Our DFT code, r²SCAN single point (8 atoms, 972 k-points): 71 s on 4 vCPUs (Intel Xeon).", "Together these used 13 vCPU-minutes."]}}